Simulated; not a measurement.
{"formula": "Ti6Ir5Ge", "space_group": "C2/m", "property": "Mössbauer parameters", "of": {"nucleus": "193Ir"}, "method": {"name": "r²SCAN", "program": "dft", "known_error": "These runs use the DFT code's usual PAW data, as the ground state did."}, "notes": ["The hyperfine field rests on the calculated magnetic order, leaves out its orbital and dipolar parts, which can be as large, and isn't given as a value. It has hardly been tested at this nucleus, and may be several times off.", "Spin–orbit coupling is left out, which can move the gradients at and beside Ir. In our tests it moved some heavy elements' by next to nothing, and Bi's in Bi₂Se₃ by over half.", "The gradients are those of the magnetic state, whose order, uneven filling of the orbitals or slight distortion can give a site a gradient or an asymmetry that the structure's symmetry forbids.", "Where the asymmetry is near 1, the signs and Vzz's axis say little.", "The remaining notes are on the crystal's structure and ground state.", "r²SCAN can give a metal moments that are too large, or that the real one lacks, and can choose the wrong order."], "caution": "Some of these results are doubtful; see the notes after them.", "structure": {"cell": {"a": 13.607, "b": 5.862, "c": 4.543, "beta": 98.12}, "sites": [["Ti", "4g", 0, 0.2509, 0], ["Ti", "8j", 0.1629, 0.2483, 0.7055], ["Ir", "2c", 0, 0, 0.5], ["Ir", "4i", 0.1733, 0, 0.2091], ["Ir", "4i", 0.3246, 0, 0.7778], ["Ge", "2d", 0, 0.5, 0.5]], "relaxed_in": "r²SCAN", "starting_structure": "a calculated one from the Alexandria database"}, "values": {"sites": {"Ir1": {"isomer_shift_mm_per_s": 1.4, "quadrupole_splitting_mm_per_s": 1.64, "Vzz_1e21_V_per_m2": 9.24, "asymmetry": 0.99, "contact_hyperfine_field_T": null}, "Ir2": {"isomer_shift_mm_per_s": 1.15, "quadrupole_splitting_mm_per_s": 0.2, "Vzz_1e21_V_per_m2": 1.27, "asymmetry": 0.34, "Vzz_axis": "along c", "contact_hyperfine_field_T": null}, "Ir3": {"isomer_shift_mm_per_s": 1.18, "quadrupole_splitting_mm_per_s": 1.73, "Vzz_1e21_V_per_m2": 10.0, "asymmetry": 0.86, "Vzz_axis": "towards a neighbouring Ge", "contact_hyperfine_field_T": null}}, "mean_isomer_shift_mm_per_s": 1.21}, "ground_state": {"method": "r²SCAN", "program": "dft", "energy_above_hull_meV_per_atom": 50, "magnetic_order": "antiferromagnetic"}, "notes_on_the_results": {"notes": ["The parameters are for atoms at rest. Velocities are for the γ ray of 73 keV. The splitting has the sign of eQVzz, for the ground level's tabulated quadrupole moment Q of +751 mb (Stone, IAEA, INDC(NDS)-0833, 2021). A site's number counts its element's sites in the structure's order.", "At Ir1 the asymmetry is so near 1 that the quadrupole splitting and Vzz have no sign.", "At Ir1 the calculation gives a contact hyperfine field of zero.", "At Ir2, a coarser mesh of k-points changes the quadrupole splitting by 0.02 mm/s.", "At Ir2 the calculation gives a contact hyperfine field of size 1.7 T.", "At Ir3 the calculation gives a contact hyperfine field of size 12.3 T.", "By Löwdin's projections in the DFT code, Ir1's d orbitals hold 8.02 electrons, and dxy + dx²−y² − (dxz + dyz)/2 − dz² is +0.01, with z along the axis of Vzz; Ir2's d orbitals hold 7.98 electrons, and dxy + dx²−y² − (dxz + dyz)/2 − dz² is −0.02, with z along the axis of Vzz; Ir3's d orbitals hold 7.98 electrons, and dxy + dx²−y² − (dxz + dyz)/2 − dz² is +0.01, with z along the axis of Vzz. These counts move charge from anions to cations, so they compare only between sites with like neighbours, and to about 0.03 electron. A positive imbalance makes Vzz more positive, but uneven p orbitals, which aren't counted, often outweigh it.", "The isomer shift is against Ir metal, from the density at the nucleus by a straight line that is fitted to the measured shifts of 7 sites. So few sites make the known error itself unsure, and five of them are complex ions, which we calculated in salts of our own choice."]}, "run_times": {"this_property": ["r²SCAN single point with electric field gradients (24 atoms, 560 k-points, spin-polarised): 16 min on 60 vCPUs (Intel Xeon).", "r²SCAN single point with electric field gradients on a coarser k-mesh as a check (24 atoms, 288 k-points, spin-polarised): 8.8 min on 16 vCPUs (Intel Xeon).", "r²SCAN single point (24 atoms, 288 k-points, spin-polarised): 3.0 min on 16 vCPUs (AMD EPYC).", "Together these used 20 vCPU-hours."]}}